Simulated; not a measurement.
{"formula": "Sr2La2CoFeO8", "space_group": "Pm", "property": "band gap", "method": {"name": "HSE06, without phonons or spin–orbit coupling", "program": "dft", "known_error": "In our tests on 44 magnetic insulators of 3d metals, HSE06 missed the measured gap, mostly an edge of absorption, by 0.7 eV on average, and was usually too wide."}, "notes": ["Whether the gap is direct is judged in the zone of the magnetic cell, which is twice as large as the crystal's primitive cell and folds its bands.", "HSE06 can hold up moments and open a false gap in a compound that is really a metal, as many with one d electron or a mixed valence are.", "The remaining notes are on the crystal's structure and ground state.", "r²SCAN+U can choose the wrong magnetic order, or give one to a crystal that really has none.", "With a U, an order of the d orbitals can distort a crystal far more than it really does."], "caution": "The crystal's structure or ground state is in some doubt; see the notes after the results.", "structure": {"cell": {"a": 5.401, "b": 5.386, "c": 6.97, "beta": 112.72}, "sites": [["Sr", "1a", 0, 0, 0], ["Sr", "1b", 0.209, 0.5, 0.4233], ["La", "1a", 0.6993, 0, 0.4293], ["La", "1b", 0.4928, 0.5, 0.9924], ["Co", "1a", 0.35, 0, 0.7044], ["Fe", "1b", 0.8587, 0.5, 0.72], ["O", "1a", 0.2093, 0, 0.3756], ["O", "1a", 0.5338, 0, 0.0697], ["O", "1b", 0.0218, 0.5, 0.0341], ["O", "1b", 0.6791, 0.5, 0.3655], ["O", "2c", 0.1052, 0.2474, 0.7089], ["O", "2c", 0.6023, 0.25, 0.7163]], "relaxed_in": "r²SCAN+U (U = 2.3 eV on Co and 2.5 eV on Fe)", "starting_structure": "a calculated one from the Materials Project"}, "values": {"band_gap_eV": 1.74, "gap_type": "direct", "least_direct_gap_eV": 1.74, "sizes_of_the_largest_moments_within_atomic_spheres_μB": {"Fe": 3.87, "Co": 1.89, "O": 0.13}}, "ground_state": {"method": "r²SCAN+U", "program": "dft", "energy_above_hull_meV_per_atom": 20, "band_gap_eV": 0.51, "magnetic_order": "antiferromagnetic"}, "notes_on_the_results": {"notes": ["The remaining notes are on the crystal's structure and ground state.", "The crystal's relaxation began in space group Amm2 with 14 atoms in the primitive cell, and didn't keep that symmetry.", "Another structure of this formula, one from the Materials Project in space group Amm2, lies 19 meV per atom below the crystal."]}, "run_times": {"this_property": ["HSE06 single point with band energies (28 atoms, 18 k-points, bands at 6 k-points, spin-polarised): 3.2 min on 16 vCPUs (AMD EPYC)."]}}